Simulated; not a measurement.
{"material": "amorphous Si₀.₆Al₀.₄O₀.₇₂N₀.₇₂ on GaAs", "family": "amorphous insulators on silicon, germanium and other cubic channels", "design": {"channel": "GaAs", "host": "Si", "guest": "Al", "share": 0.4, "nitrogen": 0.5}, "what": "one periodic stack of amorphous Si₀.₆Al₀.₄O₀.₇₂N₀.₇₂ and GaAs(001), with two interfaces", "formula": "Al27Ga48As40N53O53Si40", "method": "A stack is periodic, with two abrupt interfaces on GaAs(001), and has no native oxide, interlayer, hydrogen or fixed charge. Both of the channel's faces end in Ga. The insulator has just enough extra anions to take the electrons of the faces' cut bonds. The insulator was melted and quenched between the faces by the learned potential PET-MAD, with every mass set to 25 u, under restraints that keep the channel whole, its back bonds free of anions, the anions apart and the film unpolarised. Then r²SCAN relaxed it for up to about eight steps at one k-point, with the channel's inner planes held, and lined up the two sides by the potentials at their atoms. The insulator's edges are medians over 6 cells of the glass alone, which PET-MAD quenched and r²SCAN relaxed. They are from PBE0 with 1/ε∞ of exact exchange, in one snapshot of PET-MAD's zero-point and 300 K vibrations. The channel's edges are HSE06's at r²SCAN's lattice, with the valence edge raised as spin–orbit coupling raises r²SCAN's. The code is our DFT code, but for the channel's lattice and spin–orbit shift and the glass's ε∞, which are VASP's.", "check_against_measurements": {"summary": "This method failed its check, against internal photoemission from one group on 12 channels and photoemission from seven groups on silicon. Between channels, a change in the insulator's conduction edge over the channel's valence edge was 0.68 eV off (root mean square), where 0.5 was allowed and predicting no change gives 0.70. A change of insulator was 0.69 eV off for electrons, against 0.64, and 0.87 for holes, against 0.92. Without silica, both were about twice as far off as predicting no change. Against internal photoemission, the conduction edges of insulators other than silica lay 0.5 eV too low on silicon, on average, and 0.5 eV too high on germanium. Barriers for holes were 0.7 eV too high on average, and Al₂O₃'s and HfO₂'s on silicon 0.9 to 2.3 eV too high. Nine of the alloy channels weren't compared, SiGe among them. The channel's gap, which the barrier for electrons subtracts, is unchecked, as are the density, the permittivity and the bonds.", "properties": {}}, "caveats": ["The potential feels no long-range field, and it sets where the ions near the interface end up, and so the interface's dipole. Melting eight pairs again in r²SCAN moved their mean barriers by up to 0.7 eV, and the standard errors leave that out.", "A stack has a gap if r²SCAN gives it over 0.3 eV at its one k-point. The others are averaged in, and the mean is unsound if they are the majority.", "By our own rule, a cell is partly crystallised if its cations' strongest Bragg peak is over half a perfect crystal's. Glassy ones have 0.15 to 0.4 of it, and some lie between.", "The hybrid's gaps of these glasses can miss those of real films by about 2 eV either way. Silica's is 9.9 eV against a measured 8.9 (Afanas'ev and Stesmans, 2000)."], "this_stack": {"electron_barrier_ev": 2.316, "hole_barrier_ev": 2.288, "r2scan_gap_at_one_k_point_ev": 1.498}, "mean_of_all_stacks": {"electron_barrier_ev": 2.521, "hole_barrier_ev": 2.083, "percent_with_a_gap": 80.0}, "partly_crystallised": false, "strongest_bragg_peak_of_the_cations": 0.182, "mean_atom_of_the_channel_faces": {"bonds_to_insulator_anions": 1.875, "bonds_to_insulator_cations": 0.25, "bonds_along_the_face": 0.0, "share_with_under_four_bonds": 0.188}, "largest_force_left_ev_angstrom": 0.043, "quench_ps": 13.8, "structure_from_learned_potential": {"lattice_angstrom": [[11.336, 0.0, 0.0], [0.0, 11.336, 0.0], [0.0, 0.0, 32.691]], "sites_fractional": [["Ga", 0.9936, 0.0308, 0.4237], ["Ga", 0.3096, 0.276, 0.4528], ["Ga", 0.9845, 0.478, 0.4184], ["Ga", 0.2352, 0.7765, 0.4368], ["Ga", 0.4781, 0.9787, 0.4331], ["Ga", 0.7714, 0.2767, 0.4373], ["Ga", 0.4772, 0.5051, 0.4323], ["Ga", 0.713, 0.7046, 0.4404], ["As", 0.1419, 0.3609, 0.3933], ["As", 0.3707, 0.13, 0.3938], ["As", 0.1196, 0.8908, 0.3887], ["As", 0.3552, 0.6354, 0.3904], ["As", 0.6202, 0.3777, 0.394], ["As", 0.8586, 0.1397, 0.3851], ["As", 0.6241, 0.8635, 0.3943], ["As", 0.8585, 0.6237, 0.3874], ["Ga", 0.0059, 0.2544, 0.3464], ["Ga", 0.2544, 0.0104, 0.3461], ["Ga", 0.9965, 0.7508, 0.3463], ["Ga", 0.2467, 0.4966, 0.3475], ["Ga", 0.5, 0.2466, 0.3489], ["Ga", 0.7434, 0.994, 0.3469], ["Ga", 0.4956, 0.7486, 0.348], ["Ga", 0.7405, 0.4928, 0.3454], ["As", 0.125, 0.125, 0.3034], ["As", 0.375, 0.375, 0.3034], ["As", 0.125, 0.625, 0.3034], ["As", 0.375, 0.875, 0.3034], ["As", 0.625, 0.125, 0.3034], ["As", 0.875, 0.375, 0.3034], ["As", 0.625, 0.625, 0.3034], ["As", 0.875, 0.875, 0.3034], ["Ga", 0.0, 0.0, 0.2601], ["Ga", 0.25, 0.25, 0.2601], ["Ga", 0.0, 0.5, 0.2601], ["Ga", 0.25, 0.75, 0.2601], ["Ga", 0.5, 0.0, 0.2601], ["Ga", 0.75, 0.25, 0.2601], ["Ga", 0.5, 0.5, 0.2601], ["Ga", 0.75, 0.75, 0.2601], ["As", 0.125, 0.375, 0.2167], ["As", 0.375, 0.125, 0.2167], ["As", 0.125, 0.875, 0.2167], ["As", 0.375, 0.625, 0.2167], ["As", 0.625, 0.375, 0.2167], ["As", 0.875, 0.125, 0.2167], ["As", 0.625, 0.875, 0.2167], ["As", 0.875, 0.625, 0.2167], ["Ga", 0.0, 0.25, 0.1734], ["Ga", 0.25, 0.0, 0.1734], ["Ga", 0.0, 0.75, 0.1734], ["Ga", 0.25, 0.5, 0.1734], ["Ga", 0.5, 0.25, 0.1734], ["Ga", 0.75, 0.0, 0.1734], ["Ga", 0.5, 0.75, 0.1734], ["Ga", 0.75, 0.5, 0.1734], ["As", 0.125, 0.125, 0.13], ["As", 0.375, 0.375, 0.13], ["As", 0.125, 0.625, 0.13], ["As", 0.375, 0.875, 0.13], ["As", 0.625, 0.125, 0.13], ["As", 0.875, 0.375, 0.13], ["As", 0.625, 0.625, 0.13], ["As", 0.875, 0.875, 0.13], ["Ga", 0.0072, 0.9904, 0.0832], ["Ga", 0.2602, 0.2371, 0.0888], ["Ga", 0.997, 0.5032, 0.0884], ["Ga", 0.2508, 0.7542, 0.0875], ["Ga", 0.5029, 0.0086, 0.0848], ["Ga", 0.7481, 0.2448, 0.0838], ["Ga", 0.5044, 0.5023, 0.0874], ["Ga", 0.7531, 0.7545, 0.0843], ["As", 0.1327, 0.37, 0.0532], ["As", 0.3898, 0.1413, 0.0398], ["As", 0.1456, 0.8667, 0.034], ["As", 0.3948, 0.651, 0.0479], ["As", 0.6179, 0.3754, 0.042], ["As", 0.8808, 0.1099, 0.0372], ["As", 0.6351, 0.8893, 0.041], ["As", 0.8894, 0.6288, 0.0389], ["Ga", 0.9819, 0.2822, 0.0114], ["Ga", 0.304, 0.994, 0.995], ["Ga", 0.0778, 0.6755, 0.9976], ["Ga", 0.2828, 0.4938, 0.022], ["Ga", 0.475, 0.307, 0.9865], ["Ga", 0.7743, 0.9677, 0.9877], ["Ga", 0.5027, 0.785, 0.9948], ["Ga", 0.762, 0.485, 0.0038], ["Al", 0.6036, 0.3851, 0.7331], ["O", 0.7917, 0.2844, 0.9109], ["N", 0.2813, 0.1755, 0.4976], ["Si", 0.1924, 0.0107, 0.6525], ["N", 0.5683, 0.3533, 0.6048], ["Al", 0.647, 0.1752, 0.9185], ["Si", 0.2662, 0.8794, 0.8526], ["Al", 0.8137, 0.4564, 0.7956], ["Si", 0.8471, 0.8082, 0.6011], ["O", 0.383, 0.8448, 0.4579], ["Al", 0.5626, 0.1905, 0.686], ["N", 0.1667, 0.6836, 0.651], ["O", 0.798, 0.5616, 0.8451], ["N", 0.1653, 0.4535, 0.7943], ["Al", 0.962, 0.3936, 0.6274], ["Si", 0.261, 0.7421, 0.7723], ["Al", 0.4702, 0.7452, 0.4887], ["O", 0.2688, 0.4588, 0.665], ["O", 0.7596, 0.8232, 0.5638], ["N", 0.2433, 0.811, 0.727], ["N", 0.0455, 0.5942, 0.8538], ["O", 0.68, 0.0488, 0.7017], ["O", 0.2894, 0.1968, 0.8741], ["O", 0.0898, 0.1267, 0.9132], ["Si", 0.8892, 0.2446, 0.7794], ["Si", 0.6664, 0.8559, 0.8071], ["Al", 0.6652, 0.9702, 0.6512], ["N", 0.9429, 0.5474, 0.7754], ["N", 0.7541, 0.2343, 0.5995], ["Si", 0.2445, 0.4475, 0.9469], ["O", 0.338, 0.6716, 0.5117], ["Al", 0.333, 0.504, 0.5123], ["Si", 0.9624, 0.5908, 0.7252], ["Si", 0.3644, 0.8616, 0.7021], ["Si", 0.9725, 0.7122, 0.4808], ["O", 0.5967, 0.817, 0.5076], ["N", 0.4162, 0.8962, 0.9659], ["N", 0.3651, 0.0998, 0.7984], ["Al", 0.8363, 0.3674, 0.7004], ["N", 0.4446, 0.7261, 0.6908], ["Si", 0.0162, 0.1933, 0.6546], ["N", 0.3321, 0.9569, 0.6611], ["N", 0.9989, 0.0819, 0.4774], ["O", 0.9861, 0.9088, 0.9], ["N", 0.8437, 0.5351, 0.6984], ["O", 0.9992, 0.2566, 0.6022], ["O", 0.7488, 0.0585, 0.9369], ["N", 0.3641, 0.4265, 0.9773], ["N", 0.4781, 0.4682, 0.7108], ["Si", 0.2524, 0.1266, 0.8322], ["O", 0.8046, 0.8826, 0.642], ["Al", 0.2008, 0.7406, 0.5291], ["N", 0.3429, 0.6069, 0.7621], ["Al", 0.1548, 0.6421, 0.8921], ["Al", 0.826, 0.2245, 0.8621], ["Si", 0.7341, 0.849, 0.5157], ["Si", 0.813, 0.5428, 0.5774], ["Si", 0.0701, 0.5688, 0.8033], ["N", 0.8315, 0.7613, 0.485], ["N", 0.558, 0.2962, 0.9371], ["Si", 0.8396, 0.4014, 0.9356], ["Si", 0.0517, 0.0325, 0.8783], ["N", 0.521, 0.0685, 0.4769], ["Al", 0.3549, 0.3624, 0.693], ["N", 0.5736, 0.1017, 0.631], ["Si", 0.645, 0.1065, 0.5025], ["N", 0.6798, 0.5672, 0.5579], ["O", 0.8791, 0.6838, 0.9025], ["Si", 0.3099, 0.4593, 0.7778], ["N", 0.5553, 0.8626, 0.634], ["Si", 0.7696, 0.0118, 0.7397], ["N", 0.7476, 0.9308, 0.8476], ["O", 0.4389, 0.9374, 0.737], ["Al", 0.7204, 0.6871, 0.9398], ["N", 0.7452, 0.8778, 0.7632], ["Al", 0.6013, 0.0291, 0.8548], ["O", 0.0791, 0.5287, 0.703], ["Al", 0.8767, 0.4585, 0.4964], ["O", 0.0683, 0.7177, 0.9399], ["Si", 0.2496, 0.9667, 0.5682], ["Si", 0.0843, 0.5233, 0.5656], ["O", 0.6432, 0.7136, 0.8144], ["N", 0.5769, 0.5045, 0.8642], ["O", 0.3882, 0.0089, 0.5672], ["N", 0.2803, 0.328, 0.7459], ["O", 0.3757, 0.9257, 0.8806], ["O", 0.6103, 0.6844, 0.9755], ["O", 0.2476, 0.5305, 0.9073], ["Al", 0.4534, 0.9862, 0.6229], ["N", 0.9312, 0.4954, 0.5491], ["O", 0.2373, 0.825, 0.5765], ["O", 0.1921, 0.3151, 0.9366], ["O", 0.1629, 0.2158, 0.8103], ["Si", 0.8659, 0.0965, 0.5032], ["Al", 0.9384, 0.9509, 0.6649], ["N", 0.8237, 0.8402, 0.9494], ["N", 0.824, 0.1033, 0.7792], ["N", 0.8721, 0.3218, 0.8231], ["Al", 0.4104, 0.2409, 0.7721], ["O", 0.6561, 0.7141, 0.8925], ["O", 0.8948, 0.969, 0.7167], ["Si", 0.1536, 0.5394, 0.6587], ["N", 0.977, 0.7391, 0.7196], ["Si", 0.2245, 0.1838, 0.9186], ["Si", 0.5468, 0.4445, 0.8179], ["Al", 0.1147, 0.7768, 0.6113], ["Si", 0.8842, 0.1629, 0.5956], ["N", 0.5701, 0.6195, 0.4687], ["N", 0.1126, 0.7587, 0.4808], ["N", 0.9155, 0.0807, 0.8606], ["Si", 0.603, 0.2045, 0.591], ["N", 0.3647, 0.4257, 0.4644], ["N", 0.9194, 0.0876, 0.6386], ["N", 0.0907, 0.9029, 0.6596], ["N", 0.7613, 0.1989, 0.487], ["Si", 0.8629, 0.0007, 0.8183], ["O", 0.1409, 0.1387, 0.6704], ["Si", 0.9173, 0.5683, 0.8747], ["N", 0.7982, 0.4625, 0.623], ["Al", 0.8187, 0.9635, 0.8999], ["Al", 0.5416, 0.5041, 0.5865], ["O", 0.9116, 0.1115, 0.5506], ["N", 0.6839, 0.3225, 0.6823], ["Si", 0.698, 0.3465, 0.631], ["O", 0.9692, 0.5715, 0.4718], ["Si", 0.5343, 0.7193, 0.6469], ["N", 0.8833, 0.377, 0.9831], ["Al", 0.4239, 0.1118, 0.5201], ["O", 0.544, 0.2378, 0.7427], ["O", 0.2076, 0.7716, 0.8749], ["O", 0.1937, 0.4778, 0.5364], ["N", 0.1721, 0.0021, 0.8488], ["O", 0.1633, 0.5365, 0.9804], ["Si", 0.7827, 0.5871, 0.6566], ["N", 0.0796, 0.4885, 0.6154], ["O", 0.1882, 0.0443, 0.6028], ["O", 0.9557, 0.9047, 0.8008], ["O", 0.6757, 0.1653, 0.863], ["Si", 0.6197, 0.5347, 0.5113], ["O", 0.5368, 0.0484, 0.9057], ["O", 0.1021, 0.6671, 0.5624], ["Si", 0.4109, 0.987, 0.9242], ["Si", 0.9496, 0.7893, 0.9268], ["N", 0.4189, 0.3846, 0.8049], ["N", 0.7291, 0.5089, 0.9422], ["N", 0.9634, 0.3143, 0.6754], ["O", 0.1857, 0.9692, 0.5248], ["O", 0.9797, 0.8376, 0.5916], ["N", 0.3081, 0.0848, 0.9442], ["O", 0.4864, 0.6233, 0.6138], ["O", 0.7232, 0.4576, 0.4899], ["O", 0.4188, 0.2349, 0.6756], ["O", 0.8089, 0.3321, 0.7505], ["O", 0.9056, 0.3691, 0.4527], ["N", 0.7536, 0.9927, 0.5057], ["O", 0.844, 0.6621, 0.6132], ["Al", 0.146, 0.095, 0.4992], ["Al", 0.1189, 0.7746, 0.6941], ["Si", 0.4168, 0.9588, 0.7864], ["N", 0.3224, 0.847, 0.8048], ["Si", 0.1457, 0.3125, 0.7742], ["Si", 0.6636, 0.629, 0.8543], ["O", 0.486, 0.495, 0.5337], ["O", 0.1384, 0.6901, 0.7893], ["O", 0.0195, 0.2636, 0.7574], ["N", 0.6505, 0.4582, 0.783], ["Al", 0.909, 0.8408, 0.7541], ["N", 0.5659, 0.1617, 0.5439], ["Al", 0.5965, 0.4402, 0.9173], ["N", 0.5489, 0.9485, 0.8107], ["O", 0.9364, 0.4568, 0.9046], ["O", 0.6624, 0.6573, 0.6616], ["Si", 0.4254, 0.6011, 0.7185]]}, "structure_after_r2scan": {"lattice_angstrom": [[11.336, 0.0, 0.0], [0.0, 11.336, 0.0], [0.0, 0.0, 32.691]], "sites_fractional": [["Ga", 0.99, 0.0296, 0.4239], ["Ga", 0.3108, 0.2692, 0.4536], ["Ga", 0.9829, 0.4735, 0.4194], ["Ga", 0.233, 0.7735, 0.4372], ["Ga", 0.476, 0.973, 0.4333], ["Ga", 0.7676, 0.2733, 0.4384], ["Ga", 0.4738, 0.5015, 0.4325], ["Ga", 0.7109, 0.6996, 0.4411], ["As", 0.1405, 0.3583, 0.394], ["As", 0.3717, 0.1265, 0.3939], ["As", 0.1186, 0.8902, 0.3892], ["As", 0.3534, 0.6333, 0.3906], ["As", 0.6181, 0.3759, 0.3946], ["As", 0.8554, 0.1388, 0.385], ["As", 0.6235, 0.8597, 0.395], ["As", 0.8575, 0.6201, 0.3883], ["Ga", 0.0049, 0.2536, 0.3466], ["Ga", 0.2536, 0.0094, 0.3462], ["Ga", 0.9954, 0.7494, 0.3471], ["Ga", 0.2443, 0.4945, 0.3476], ["Ga", 0.4994, 0.2458, 0.3488], ["Ga", 0.7417, 0.9914, 0.3472], ["Ga", 0.4945, 0.7469, 0.3482], ["Ga", 0.7387, 0.4906, 0.3456], ["As", 0.125, 0.125, 0.3034], ["As", 0.375, 0.375, 0.3034], ["As", 0.125, 0.625, 0.3034], ["As", 0.375, 0.875, 0.3034], ["As", 0.625, 0.125, 0.3034], ["As", 0.875, 0.375, 0.3034], ["As", 0.625, 0.625, 0.3034], ["As", 0.875, 0.875, 0.3034], ["Ga", 0.0, 0.0, 0.2601], ["Ga", 0.25, 0.25, 0.2601], ["Ga", 0.0, 0.5, 0.2601], ["Ga", 0.25, 0.75, 0.2601], ["Ga", 0.5, 0.0, 0.2601], ["Ga", 0.75, 0.25, 0.2601], ["Ga", 0.5, 0.5, 0.2601], ["Ga", 0.75, 0.75, 0.2601], ["As", 0.125, 0.375, 0.2167], ["As", 0.375, 0.125, 0.2167], ["As", 0.125, 0.875, 0.2167], ["As", 0.375, 0.625, 0.2167], ["As", 0.625, 0.375, 0.2167], ["As", 0.875, 0.125, 0.2167], ["As", 0.625, 0.875, 0.2167], ["As", 0.875, 0.625, 0.2167], ["Ga", 0.0, 0.25, 0.1734], ["Ga", 0.25, 0.0, 0.1734], ["Ga", 0.0, 0.75, 0.1734], ["Ga", 0.25, 0.5, 0.1734], ["Ga", 0.5, 0.25, 0.1734], ["Ga", 0.75, 0.0, 0.1734], ["Ga", 0.5, 0.75, 0.1734], ["Ga", 0.75, 0.5, 0.1734], ["As", 0.125, 0.125, 0.13], ["As", 0.375, 0.375, 0.13], ["As", 0.125, 0.625, 0.13], ["As", 0.375, 0.875, 0.13], ["As", 0.625, 0.125, 0.13], ["As", 0.875, 0.375, 0.13], ["As", 0.625, 0.625, 0.13], ["As", 0.875, 0.875, 0.13], ["Ga", 0.0073, 0.9887, 0.083], ["Ga", 0.2613, 0.2352, 0.0889], ["Ga", 0.9977, 0.5013, 0.0881], ["Ga", 0.2515, 0.7532, 0.0869], ["Ga", 0.5042, 0.0068, 0.0848], ["Ga", 0.7484, 0.2434, 0.0837], ["Ga", 0.505, 0.5006, 0.0872], ["Ga", 0.7552, 0.7524, 0.0839], ["As", 0.132, 0.3661, 0.0532], ["As", 0.3885, 0.136, 0.0395], ["As", 0.1424, 0.862, 0.0334], ["As", 0.3947, 0.647, 0.0472], ["As", 0.6138, 0.3689, 0.0421], ["As", 0.8788, 0.1057, 0.0372], ["As", 0.6347, 0.8855, 0.0415], ["As", 0.8864, 0.6231, 0.0382], ["Ga", 0.9811, 0.2776, 0.0117], ["Ga", 0.3019, 0.9842, 0.9957], ["Ga", 0.0744, 0.6674, 0.9975], ["Ga", 0.2808, 0.4903, 0.0218], ["Ga", 0.4681, 0.2971, 0.9862], ["Ga", 0.7718, 0.9615, 0.9874], ["Ga", 0.5046, 0.7768, 0.9951], ["Ga", 0.7566, 0.4792, 0.0039], ["Al", 0.5971, 0.3784, 0.7331], ["O", 0.7882, 0.2736, 0.912], ["N", 0.2782, 0.1694, 0.4982], ["Si", 0.1867, 0.0029, 0.6524], ["N", 0.5634, 0.3462, 0.6051], ["Al", 0.6439, 0.1667, 0.9187], ["Si", 0.2627, 0.8698, 0.8527], ["Al", 0.8092, 0.4478, 0.7954], ["Si", 0.8412, 0.8017, 0.6013], ["O", 0.3803, 0.8396, 0.4578], ["Al", 0.5578, 0.1831, 0.6864], ["N", 0.1598, 0.6764, 0.6512], ["O", 0.7927, 0.5542, 0.8463], ["N", 0.159, 0.4462, 0.7949], ["Al", 0.9559, 0.386, 0.6272], ["Si", 0.2562, 0.734, 0.7723], ["Al", 0.4668, 0.7403, 0.4886], ["O", 0.2629, 0.454, 0.6667], ["O", 0.754, 0.8162, 0.5641], ["N", 0.2376, 0.8034, 0.7273], ["N", 0.0378, 0.5889, 0.8544], ["O", 0.6738, 0.0416, 0.7023], ["O", 0.2841, 0.1862, 0.8751], ["O", 0.0863, 0.1123, 0.9143], ["Si", 0.8848, 0.2367, 0.7798], ["Si", 0.6609, 0.8479, 0.8074], ["Al", 0.6588, 0.9632, 0.6518], ["N", 0.9373, 0.541, 0.7758], ["N", 0.749, 0.2275, 0.6], ["Si", 0.2381, 0.4371, 0.9472], ["O", 0.3346, 0.6659, 0.5117], ["Al", 0.329, 0.4984, 0.5122], ["Si", 0.9559, 0.584, 0.7255], ["Si", 0.3585, 0.8541, 0.7022], ["Si", 0.969, 0.7079, 0.4808], ["O", 0.5915, 0.8119, 0.5085], ["N", 0.4174, 0.8895, 0.9669], ["N", 0.3593, 0.092, 0.7986], ["Al", 0.8313, 0.3609, 0.7006], ["N", 0.4389, 0.7184, 0.6911], ["Si", 0.011, 0.1863, 0.6543], ["N", 0.3265, 0.949, 0.6612], ["N", 0.9952, 0.0766, 0.4781], ["O", 0.9828, 0.8971, 0.8988], ["N", 0.8362, 0.5283, 0.6992], ["O", 0.994, 0.2489, 0.6023], ["O", 0.7456, 0.0503, 0.9372], ["N", 0.3594, 0.4194, 0.9774], ["N", 0.4719, 0.4607, 0.7111], ["Si", 0.2471, 0.1179, 0.8326], ["O", 0.7983, 0.8763, 0.6423], ["Al", 0.1964, 0.7328, 0.529], ["N", 0.3374, 0.5988, 0.7622], ["Al", 0.1499, 0.633, 0.8923], ["Al", 0.8221, 0.2166, 0.8626], ["Si", 0.7292, 0.8434, 0.5159], ["Si", 0.8078, 0.5358, 0.5777], ["Si", 0.064, 0.5621, 0.8039], ["N", 0.8267, 0.7551, 0.4856], ["N", 0.5548, 0.2868, 0.9378], ["Si", 0.8354, 0.3914, 0.9364], ["Si", 0.0474, 0.022, 0.8782], ["N", 0.5165, 0.0629, 0.4773], ["Al", 0.3493, 0.355, 0.6932], ["N", 0.5685, 0.0943, 0.6315], ["Si", 0.6406, 0.1002, 0.5028], ["N", 0.6748, 0.5605, 0.5583], ["O", 0.8743, 0.6705, 0.906], ["Si", 0.3036, 0.4512, 0.7781], ["N", 0.5502, 0.8555, 0.6346], ["Si", 0.7641, 0.0039, 0.7401], ["N", 0.7426, 0.9223, 0.8478], ["O", 0.4336, 0.9294, 0.7373], ["Al", 0.7212, 0.6774, 0.9398], ["N", 0.7408, 0.8706, 0.7639], ["Al", 0.5974, 0.0214, 0.8549], ["O", 0.0714, 0.5213, 0.703], ["Al", 0.8722, 0.4537, 0.4965], ["O", 0.0669, 0.712, 0.9402], ["Si", 0.2451, 0.9583, 0.5682], ["Si", 0.0794, 0.5164, 0.5658], ["O", 0.638, 0.7061, 0.8153], ["N", 0.5716, 0.4964, 0.8645], ["O", 0.3837, 0.0002, 0.568], ["N", 0.2745, 0.3198, 0.7467], ["O", 0.3702, 0.9176, 0.8814], ["O", 0.6166, 0.6778, 0.9777], ["O", 0.2393, 0.5183, 0.9073], ["Al", 0.4481, 0.978, 0.6229], ["N", 0.9263, 0.488, 0.5497], ["O", 0.2321, 0.8169, 0.5767], ["O", 0.1859, 0.3032, 0.9384], ["O", 0.1577, 0.2096, 0.8118], ["Si", 0.8614, 0.0902, 0.5034], ["Al", 0.933, 0.9438, 0.665], ["N", 0.8232, 0.8348, 0.9502], ["N", 0.8189, 0.0956, 0.7796], ["N", 0.8677, 0.3139, 0.8235], ["Al", 0.4047, 0.2333, 0.7723], ["O", 0.6521, 0.7054, 0.8935], ["O", 0.889, 0.9619, 0.7168], ["Si", 0.1469, 0.5325, 0.659], ["N", 0.9713, 0.7319, 0.7196], ["Si", 0.2199, 0.1726, 0.9195], ["Si", 0.5421, 0.4374, 0.8179], ["Al", 0.1091, 0.7689, 0.6111], ["Si", 0.8787, 0.1553, 0.5958], ["N", 0.5674, 0.6152, 0.4691], ["N", 0.1098, 0.7529, 0.4806], ["N", 0.9109, 0.0715, 0.8612], ["Si", 0.5981, 0.1971, 0.5913], ["N", 0.3621, 0.4205, 0.4646], ["N", 0.9141, 0.0805, 0.639], ["N", 0.085, 0.8962, 0.6601], ["N", 0.7569, 0.1931, 0.4876], ["Si", 0.8576, 0.9921, 0.8184], ["O", 0.136, 0.1321, 0.6699], ["Si", 0.9115, 0.5582, 0.8758], ["N", 0.7924, 0.4561, 0.6236], ["Al", 0.8154, 0.9555, 0.8998], ["Al", 0.537, 0.4972, 0.5864], ["O", 0.9045, 0.1014, 0.5513], ["N", 0.6783, 0.3157, 0.6829], ["Si", 0.6925, 0.3393, 0.6315], ["O", 0.965, 0.5667, 0.4727], ["Si", 0.5291, 0.7123, 0.6472], ["N", 0.8798, 0.3712, 0.9842], ["Al", 0.4195, 0.1049, 0.5204], ["O", 0.5386, 0.2307, 0.7432], ["O", 0.2076, 0.7602, 0.8751], ["O", 0.1905, 0.4722, 0.537], ["N", 0.1676, 0.9923, 0.8487], ["O", 0.1576, 0.5276, 0.9805], ["Si", 0.777, 0.5806, 0.6571], ["N", 0.074, 0.4806, 0.6156], ["O", 0.1819, 0.0358, 0.6026], ["O", 0.951, 0.8968, 0.8011], ["O", 0.6722, 0.1569, 0.8632], ["Si", 0.6155, 0.5295, 0.5114], ["O", 0.5334, 0.0397, 0.9059], ["O", 0.0956, 0.6606, 0.5623], ["Si", 0.4083, 0.9786, 0.9247], ["Si", 0.9465, 0.7814, 0.9273], ["N", 0.4144, 0.3778, 0.8048], ["N", 0.724, 0.4984, 0.9425], ["N", 0.9572, 0.3069, 0.6753], ["O", 0.1839, 0.9617, 0.5244], ["O", 0.974, 0.8303, 0.5922], ["N", 0.306, 0.0764, 0.9452], ["O", 0.4818, 0.6156, 0.6143], ["O", 0.7188, 0.452, 0.4902], ["O", 0.4136, 0.2273, 0.6765], ["O", 0.8061, 0.325, 0.7508], ["O", 0.903, 0.3641, 0.453], ["N", 0.7491, 0.9866, 0.5057], ["O", 0.8382, 0.656, 0.614], ["Al", 0.1429, 0.0886, 0.4995], ["Al", 0.1133, 0.7675, 0.6941], ["Si", 0.412, 0.9511, 0.7866], ["N", 0.3187, 0.8386, 0.805], ["Si", 0.1406, 0.3046, 0.7752], ["Si", 0.6583, 0.6211, 0.855], ["O", 0.4821, 0.4888, 0.5336], ["O", 0.1346, 0.6825, 0.7904], ["O", 0.0157, 0.2534, 0.758], ["N", 0.6459, 0.4508, 0.7831], ["Al", 0.9041, 0.8337, 0.7542], ["N", 0.5611, 0.1537, 0.5444], ["Al", 0.5915, 0.4305, 0.9174], ["N", 0.5438, 0.9407, 0.8111], ["O", 0.9319, 0.4458, 0.905], ["O", 0.657, 0.6508, 0.6622], ["Si", 0.4186, 0.593, 0.7184]]}, "definitions": "The barrier for holes is the channel's valence edge less the insulator's, and that for electrons is the insulator's conduction edge less the channel's. By our own rule, the glass's valence edge passes over one filled level for every 20 anions, which in oxides usually puts it 0.2 to 0.7 eV under the highest, and with nitrogen can put it further. Its conduction edge passes over up to as many empty levels that are spread over fewer than ten atoms.", "run_times": ["r²SCAN and HSE06 on the channel's crystal in our DFT code (8 atoms): 46 s on 16 vCPUs (Intel Xeon).", "melt, quench and vibrations of the glass with PET-MAD, 6 runs (122 atoms): 2,355 to 3,455 s each on 4 vCPUs (AMD EPYC).", "r²SCAN relaxation of the glass in our DFT code, 6 runs (122 atoms): 114 to 512 s each on 16 vCPUs (AMD EPYC, Intel Xeon).", "levels of the glass in our DFT code, once with HSE06 and twice with dielectric-dependent PBE0, 6 runs (122 atoms): 150 to 488 s each on 16 vCPUs (AMD EPYC, Intel Xeon).", "melt and quench of the insulator on the channel with PET-MAD, 10 runs (261 atoms): 711 to 1,678 s each on 16 vCPUs (AMD EPYC, Intel Xeon).", "r²SCAN relaxation of the stack in our DFT code, 10 runs (261 atoms): 189 to 531 s each on 16 vCPUs (AMD EPYC, Intel Xeon)."]}